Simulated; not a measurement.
{"formula": "CaMo(BO3)2", "space_group": "C2/c", "property": "electric field gradients and quadrupole couplings", "method": {"name": "r²SCAN+U (U = 2.7 eV on Mo)", "program": "dft", "known_error": "In our tests on 74 crystals, none a known magnet or with a U, 83 quadrupole couplings lay typically 10% from the measured ones, but small ones can be far off, and in four salts with nearly degenerate d orbitals Fe's Mössbauer splittings were mostly 1.6 to 3 times too large."}, "notes": ["The gradients are for atoms at rest. Vzz is the tensor's principal value of largest size. A coupling is the size of eQVzz/h, for the isotope's tabulated quadrupole moment Q (Stone, IAEA, INDC(NDS)-0833, 2021). A site's number counts its element's sites in the structure's order.", "The gradients are those of the magnetic state, whose order, uneven filling of the orbitals or slight distortion can give a site a gradient or an asymmetry that the structure's symmetry forbids. Where it makes a site's atoms differ, the largest is given. An NQR line leaves out the hyperfine field of that order, which would split it.", "The remaining notes are on the crystal's structure and ground state.", "The gap in r²SCAN+U may be too narrow, but a U on Mo or W can also open a gap in a crystal that is really a metal.", "r²SCAN+U can choose the wrong magnetic order, or give one to a crystal that really has none."], "caution": "Some of these results are doubtful; see the notes after them.", "values": {"sites": {"Ca": {"Vzz_1e21_V_per_m2": 1.69, "asymmetry": 0.11, "isotope": "43Ca", "quadrupole_coupling_size_MHz": 1.66, "highest_NQR_line_MHz": 0.356}, "Mo": {"Vzz_1e21_V_per_m2": -13.7, "asymmetry": 0.91, "isotope": "95Mo", "quadrupole_coupling_size_MHz": 7.31, "highest_NQR_line_MHz": 1.96}, "B": {"Vzz_1e21_V_per_m2": 2.73, "asymmetry": 0.06, "Vzz_axis": "at 86° to its shortest bond (to O)", "isotope": "11B", "quadrupole_coupling_size_MHz": 2.68, "highest_NQR_line_MHz": 1.34}, "O1": {"Vzz_1e21_V_per_m2": -6.46, "asymmetry": 0.98, "isotope": "17O", "quadrupole_coupling_size_MHz": 4.0, "highest_NQR_line_MHz": 1.06}, "O2": {"Vzz_1e21_V_per_m2": 5.11, "asymmetry": 0.71, "isotope": "17O", "quadrupole_coupling_size_MHz": 3.16, "highest_NQR_line_MHz": 0.878}, "O3": {"Vzz_1e21_V_per_m2": 6.65, "asymmetry": 0.73, "isotope": "17O", "quadrupole_coupling_size_MHz": 4.11, "highest_NQR_line_MHz": 1.14}}}, "structure": {"cell": {"a": 8.364, "b": 9.18, "c": 6.008, "beta": 105.94}, "sites": [["Ca", "4e", 0, 0.1088, 0.25], ["Mo", "4e", 0, 0.6891, 0.25], ["B", "8f", 0.2141, 0.4091, 0.2181], ["O", "8f", 0.1083, 0.3055, 0.0924], ["O", "8f", 0.1276, 0.1308, 0.658], ["O", "8f", 0.1796, 0.4458, 0.7137]], "relaxed_in": "r²SCAN+U (U = 2.7 eV on Mo)", "starting_structure": "a calculated one from the Alexandria database"}, "ground_state": {"method": "r²SCAN+U", "program": "dft", "energy_above_hull_meV_per_atom": 67, "magnetic_order": "antiferromagnetic"}, "notes_on_the_results": {"notes": ["Among the atoms of B, Vzz lies along 2 different directions.", "By Löwdin's projections, B's p orbital along the axis of Vzz holds 0.52 electrons, and the two across it 0.64 each on average. These counts move charge from anions to cations, so they compare only between sites with like neighbours, and to about 0.03 electron. In our tests an imbalance of under 0.2 electron followed the gradient poorly.", "Where the asymmetry is near 1, Vzz's sign and axis say little.", "The remaining notes are on the crystal's structure and ground state.", "The electrons with a U may settle in several states, and this is the lowest that a search found in this cell."]}, "run_times": {"this_property": ["r²SCAN+U single point with electric field gradients (20 atoms, 192 k-points, spin-polarised): 49 s on 16 vCPUs (AMD EPYC).", "r²SCAN+U single point (20 atoms, 192 k-points, spin-polarised): 70 s on 16 vCPUs (AMD EPYC).", "Together these used 32 vCPU-minutes."]}}